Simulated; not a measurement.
{"formula": "Hf2Al6Si", "space_group": "C2/m", "property": "electric field gradients and quadrupole couplings", "method": {"name": "r²SCAN", "program": "dft", "known_error": "In our tests on 74 crystals, 83 quadrupole couplings of various elements lay typically 10% from the measured ones, and within 25% four times in five, though small ones can be far off."}, "notes": ["The gradients are for atoms at rest. Vzz is the tensor's principal value of largest size. A coupling is the size of eQVzz/h, for the isotope's tabulated quadrupole moment Q (Stone, IAEA, INDC(NDS)-0833, 2021). A site's number counts its element's sites in the structure's order.", "Spin–orbit coupling is left out, which can move the gradients at and beside Hf. In our tests it moved some heavy elements' by next to nothing, and Bi's in Bi₂Se₃ by over half."], "caution": "Some of these results are doubtful; see the notes after them.", "values": {"sites": {"Hf": {"Vzz_1e21_V_per_m2": -7.12, "asymmetry": 0.89, "isotope": "177Hf", "quadrupole_coupling_size_MHz": 580, "highest_NQR_line_MHz": 114}, "Al1": {"Vzz_1e21_V_per_m2": 1.44, "asymmetry": 0.6, "Vzz_axis": "at 18° to its shortest bond (to Al)", "isotope": "27Al", "quadrupole_coupling_size_MHz": 5.11, "highest_NQR_line_MHz": 1.45}, "Al2": {"Vzz_1e21_V_per_m2": 2.06, "asymmetry": 0.34, "Vzz_axis": "at 57° to its shortest bond (to Al)", "isotope": "27Al", "quadrupole_coupling_size_MHz": 7.32, "highest_NQR_line_MHz": 2.15}, "Al3": {"Vzz_1e21_V_per_m2": 1.0, "asymmetry": 0.64, "Vzz_axis": "along b", "isotope": "27Al", "quadrupole_coupling_size_MHz": 3.54, "highest_NQR_line_MHz": 0.995}, "Si": {"Vzz_1e21_V_per_m2": 7.93, "asymmetry": 0.21}}}, "structure": {"cell": {"a": 13.148, "b": 3.91, "c": 6.354, "beta": 111.53}, "sites": [["Hf", "4i", 0.4477, 0, 0.7022], ["Al", "4i", 0.1058, 0, 0.6604], ["Al", "4i", 0.2241, 0, 0.3481], ["Al", "4i", 0.3243, 0, 0.997], ["Si", "2a", 0, 0, 0]], "relaxed_in": "r²SCAN", "starting_structure": "a calculated one from the Alexandria database"}, "ground_state": {"method": "r²SCAN", "program": "dft", "energy_above_hull_meV_per_atom": 99, "magnetic_order": "none"}, "notes_on_the_results": {"notes": ["By Löwdin's projections, Al1's p orbital along the axis of Vzz holds 0.65 electrons, and the two across it 0.74 each on average; Al2's p orbital along the axis of Vzz holds 0.64 electrons, and the two across it 0.75 each on average; Al3's p orbital along the axis of Vzz holds 0.67 electrons, and the two across it 0.74 each on average. These counts move charge from anions to cations, so they compare only between sites with like neighbours, and to about 0.03 electron. In our tests an imbalance of under 0.2 electron followed the gradient poorly.", "At Hf and Si, a coarser mesh of k-points may change the gradient by up to a quarter, or by 0.04 × 10²¹ V/m² where it is small.", "Where the asymmetry is near 1, Vzz's sign and axis say little."]}, "run_times": {"this_property": ["r²SCAN single point with electric field gradients, 2 runs (9 atoms): 14 s (3,000 k-points) and 26 s (1,280 k-points) on 16 vCPUs.", "r²SCAN single point (9 atoms, 648 k-points): 16 s on 16 vCPUs (Intel Xeon).", "Together these used 15 vCPU-minutes."]}}